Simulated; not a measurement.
{"formula": "CaO2", "space_group": "I4/mmm", "property": "quasiparticle band gap", "method": {"name": "G₀W₀ from r²SCAN, without phonons or spin–orbit coupling", "program": "dft", "known_error": "In our tests on 25 oxides such as SnO₂, CaO and LaAlO₃, G₀W₀ from r²SCAN missed 12 measured band gaps by 0.4 eV on average, either way, and lay 0.3 above 13 edges of absorption."}, "notes": ["Excitons absorb light below this gap: by some tens of meV in a covalent semiconductor, by up to several tenths of an eV in an oxide, and by 1 to 4 eV where molecular ions or separate groups, such as NO₂⁻ or VO₄³⁻, hold them.", "The DFT code gives the quasiparticle levels, and our own scripts extrapolate them in plane waves and k-points and interpolate them onto a denser mesh of k-points.", "Coordinates of k are in the reciprocal axes of the conventional cell.", "The remaining notes are on the crystal's structure and ground state.", "A real form can lie above another if it is made at high pressure or temperature. DFT can also misrank two forms, as r²SCAN puts rutile above anatase, and hcp Co above bcc."], "caution": "Some of these results are doubtful; see the notes after them.", "structure": {"cell": {"a": 3.268, "c": 6.735}, "sites": [["Ca", "2a", 0, 0, 0], ["O", "4e", 0, 0, 0.389]], "relaxed_in": "r²SCAN", "starting_structure": "a calculated one from the Materials Project"}, "values": {"band_gap_eV": 6.42, "gap_type": "indirect", "valence_top_at": "zone-boundary point k = (0, 0, 1)", "conduction_bottom_at": "near k = (0, 0, 0.67)", "least_direct_gap_eV": 6.57, "least_direct_gap_at": "zone-boundary point k = (0, 0, 1)", "numerical_error_eV": 0.06, "quasiparticle_weight_at_valence_top": 0.78, "quasiparticle_weight_at_conduction_bottom": 0.81, "gap_between_the_same_states_in_r²SCAN_eV": 3.64, "gap_between_the_same_states_with_bare_exchange_eV": 15.2}, "ground_state": {"method": "r²SCAN", "program": "dft", "energy_above_hull_meV_per_atom": 80, "band_gap_eV": 3.63, "magnetic_order": "none"}, "notes_on_the_results": {"notes": ["In r²SCAN the valence-band top is at a point near k = (0.2, 0, 1), where G₀W₀'s band is too near its own top to tell which is higher.", "On 432 k-points, with the screening and the empty bands cut off at 100 eV, G₀W₀'s gap is an unconverged 6.22 eV. Extrapolating the mesh, from 216 and 432 points, changes that by 0.00 eV. Extrapolating the basis, by runs with harder PAW files and cutoffs of up to 600 eV on a coarser mesh, changes it by +0.20 eV. The numerical error is about ±0.06 eV, mostly from the basis.", "The remaining notes are on the crystal's structure and ground state.", "The crystal lies 80 meV per atom above another structure of this formula, one from OQMD in space group C2/c."]}, "run_times": {"this_property": ["G₀W₀@r²SCAN quasiparticle energies with their ground state, 6 runs (3 atoms): from 6 s (16 k-points, 93 bands, 100 eV screening cutoff) to 31 s (16 k-points, 1,211 bands, 600 eV screening cutoff) on 4 vCPUs (AMD EPYC), summing to 83 s.", "r²SCAN single point with band energies (3 atoms, 245 k-points, bands at 55 k-points): 5 s on 4 vCPUs (AMD EPYC).", "Together these used 5.9 vCPU-minutes."]}}